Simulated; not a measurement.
{"formula": "C8H8Br2", "space_group": "P2_1/c", "property": "Bader charges", "method": {"name": "r²SCAN+rVV10, with Bader's analysis of the density", "program": "our DFT code", "known_error": "In our tests on over 100 crystals, our DFT code's and VASP's mean charges of an element differed by 0.01 e in the median, and by about 0.3 e at most, in perchlorates, where our DFT code's match a calculation with all the electrons."}, "notes": ["Sites are numbered by element in the order of the structure's list, and are given only where an element's atoms differ by 0.05 e or more.", "A Bader charge is not an oxidation state: in a salt it's usually smaller, and in an alloy it also counts how the atoms share the space.", "Our own script averages the atoms' charges, and gives any maximum of the density on a bond between two like atoms of a non-metal or metalloid to those atoms.", "The remaining notes are on the crystal's structure and ground state.", "In a crystal of molecules, the gap in r²SCAN+rVV10 was typically 35 to 45% narrower than by G₀W₀ in our tests."], "structure": {"cell": {"a": 6.159, "b": 10.403, "c": 8.18, "beta": 130.09}, "sites": [["C", "4e", 0.0689, 0.0953, 0.1409], ["C", "4e", 0.2132, 0.5616, 0.518], ["C", "4e", 0.2907, 0.0355, 0.1647], ["C", "4e", 0.4049, 0.5724, 0.1666], ["H", "4e", 0.2671, 0.5085, 0.1693], ["H", "4e", 0.3778, 0.6117, 0.5307], ["H", "4e", 0.3414, 0.5692, 0.0074], ["H", "4e", 0.3678, 0.671, 0.1901], ["Br", "4e", 0.1494, 0.2303, 0.33]], "relaxed_in": "r²SCAN+rVV10", "starting_structure": "a measured one from the Crystallography Open Database"}, "values": {"mean_charges_e": {"C": -0.03, "H": 0.05, "Br": -0.09}, "charges_of_unlike_sites_e": {"C1": -0.13, "C2": 0.0, "C3": 0.03, "C4": -0.02}, "mean_basin_volumes_Å3": {"C": 10.0, "H": 6.4, "Br": 34.4}}, "ground_state": {"method": "r²SCAN+rVV10", "program": "our DFT code", "energy_above_hull_meV_per_atom": 111, "magnetic_order": "none"}, "run_times": {"this_property": ["Our DFT code, r²SCAN+rVV10 single point with Bader charges (36 atoms, 96 k-points): 15 s on 16 vCPUs (AMD EPYC)."]}}